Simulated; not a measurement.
{"formula": "Ni3PtTe8", "space_group": "C2/m", "property": "orbital make-up of the electronic states", "method": {"name": "r²SCAN+rVV10, with Löwdin's projections of the states", "program": "our DFT code", "known_error": "In our tests on 61 crystals, our DFT code and VASP agreed within 0.05 eV on a centre and 1 point on a share nine times in ten, but another choice of orbitals often changes a share by 10 to 60% of itself, and typically moves a centre by 0.1 eV, or by 0.3 for an early metal's d and 0.7 for a metal's p."}, "notes": ["Our DFT code projects the states on free atoms' orbitals, made orthogonal by Löwdin's method, and our own script averages over energy, so counts and shares are approximate.", "A shell's centre is the mean energy of the middle 80% of its filled states, over all its element's atoms, and its marks are the means around their 10% and 90% points. Its count includes its share of the bonds, so a formally empty shell has one too.", "Energies are from the Fermi level, and states are counted down to −12 eV, or −17 for Te 5s and Te 5p. A shell may have gaps between its marks, so its centre is a mean and needn't be a level. Weight in a distant band can pull a mark far out, and the centre too.", "Densities of states are of both spins, and are converged to about 5%, except beside narrow peaks and in dips. Those at the Fermi level are averaged over about 0.1 eV, so beside a steep edge they take in its tail.", "The rest of the states lies in shells that aren't named, such as most elements' outer s, or in no orbital, as between the atoms. Most metals' empty p shells aren't projected on, so their neighbours' counts and shares take in part of that weight.", "These states are calculated without spin–orbit coupling, which would split Pt 5d and Te 5p."], "caution": "The crystal's structure or ground state is in some doubt; see the notes after the results.", "structure": {"cell": {"a": 10.575, "b": 7.806, "c": 8.565, "beta": 127.85}, "sites": [["Ni", "2a", 0, 0, 0], ["Ni", "4f", 0.25, 0.25, 0.5], ["Pt", "2b", 0, 0.5, 0], ["Te", "4i", 0.044, 0, 0.3338], ["Te", "4i", 0.4498, 0, 0.6546], ["Te", "8j", 0.2112, 0.2422, 0.1697]], "relaxed_in": "r²SCAN+rVV10", "starting_structure": "a calculated one from the Alexandria database"}, "values": {"filled_shells": {"Ni 3d": {"electrons_per_atom": 8.8, "centre_eV": -2.54, "lower_mark_eV": -4.0, "upper_mark_eV": -1.5}, "Pt 5d": {"electrons_per_atom": 8.8, "centre_eV": -4.31, "lower_mark_eV": -6.0, "upper_mark_eV": -2.4}, "Te 5s": {"electrons_per_atom": 1.9, "centre_eV": -11.84, "lower_mark_eV": -13.3, "upper_mark_eV": -7.2}, "Te 5p": {"electrons_per_atom": 4.2, "centre_eV": -3.68, "lower_mark_eV": -6.3, "upper_mark_eV": -1.0}}, "states_at_the_fermi_level_per_eV_per_atom": 0.52, "mean_states_per_eV_per_atom_in_ranges_from_the_fermi_level": {"−1.5 to 0 eV": 0.49, "−0.3 to 0 eV": 0.42, "0 to 0.3 eV": 0.54, "0 to 1.5 eV": 0.6}, "shares_at_the_fermi_level_percent": {"Te 5p": 57, "Ni 3d": 31, "Te 5s": 4, "Pt 5d": 4, "the rest": 5}, "states_at_the_fermi_level_per_eV_per_atom_of_its_element": {"Ni 3d": 0.64, "Pt 5d": 0.22, "Te 5s": 0.03, "Te 5p": 0.44}}, "ground_state": {"method": "r²SCAN+rVV10", "program": "our DFT code", "energy_above_hull_meV_per_atom": 9, "magnetic_order": "none", "kind_of_order_is_decided_in_this_method": false}, "notes_on_the_results": {"notes": ["Within 1.5 eV of the Fermi level the density of states, per eV and atom and averaged over about 0.1 eV, is highest (0.94) at the lower end of that range. Within 1.5 eV of the Fermi level it is lowest (0.34) at −0.40 eV.", "The remaining notes are on the crystal's structure and ground state.", "The magnetic order is undecided, since the lowest states are too close to rank with confidence."]}, "run_times": {"this_property": ["Our DFT code, r²SCAN+rVV10 single point with density of states (12 atoms, 6×6×6 k-mesh, 12×12×12 k-mesh for the density of states): 1.9 min on 16 vCPUs (AMD EPYC)."]}}